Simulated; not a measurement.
{"formula": "Sc4Rh2PtAu", "space_group": "R-3m", "property": "plasma frequency and Fermi velocity", "method": {"name": "r²SCAN", "program": "The DFT code and BoltzTraP2 26.3.1", "known_error": "In our tests on 28 metals, its plasma frequencies missed the measured ones by 13% in the median and were mostly too high, most of all in the magnets Fe and FeSn, at 1.7 and 2.6 times the measured."}, "notes": ["BoltzTraP2 interpolated the bands from 396 irreducible k-points. The sums over the Fermi surface are at 300 K, without spin–orbit coupling. The plasma frequency is Drude's, unscreened. All electrons are taken to have one mean free path λ, which isn't calculated. Correlations that make electrons heavier are left out."], "structure": {"cell": {"a": 4.629, "c": 22.739}, "sites": [["Sc", "6c", 0, 0, 0.1228], ["Sc", "6c", 0, 0, 0.3733], ["Rh", "6c", 0, 0, 0.2509], ["Pt", "3a", 0, 0, 0], ["Au", "3b", 0, 0, 0.5]], "relaxed_in": "r²SCAN", "starting_structure": "a calculated one from the Alexandria database"}, "values": {"plasma_frequency_eV": 6.0, "rms_fermi_velocity_1e5_m_per_s": 6.74, "resistivity_times_mean_free_path_1e-16_ohm_m2": 9.51, "lowest_plasma_frequency_eV": 5.99, "highest_plasma_frequency_eV": 6.01, "resistivity_times_mean_free_path_along_best_axis_1e-16_ohm_m2": 9.47, "resistivity_times_mean_free_path_along_worst_axis_1e-16_ohm_m2": 9.59}, "ground_state": {"method": "r²SCAN", "program": "dft", "energy_above_hull_meV_per_atom": 44, "magnetic_order": "none"}, "notes_on_the_results": {"notes": ["The plasma frequency is 6.01 eV in the ab plane and 5.99 along c, with a root mean square of 6.00. On their own k-mesh, these sums have 0.53 states per eV and atom at the Fermi level.", "The resistivity times λ is 9.47 × 10⁻¹⁶ Ω m² in the ab plane and 9.59 along c, with a harmonic mean of 9.51."]}, "run_times": {"this_property": ["r²SCAN single point with band energies, 2 runs (8 atoms, 392 k-points): 16 s (bands at 58 k-points) and 22 s (bands at 144 k-points) on 4 vCPUs (AMD EPYC).", "r²SCAN single point with band energies, 3 runs (8 atoms, 392 k-points): from 11 s (bands at 396 k-points) to 16 s (bands at 320 k-points) on 16 vCPUs (AMD EPYC), summing to 40 s.", "BoltzTraP2, band interpolation and Boltzmann transport, 3 runs (8 atoms, 5 bands): from 6 s (58 irreducible k-points) to 7 s (396 irreducible k-points) on 4 vCPUs (AMD EPYC), summing to 19 s.", "Together these used 14 vCPU-minutes."]}}